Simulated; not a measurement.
{"formula": "BiMgNi2O6", "space_group": "R3", "property": "orbital make-up of the electronic states", "method": {"name": "r²SCAN+U (U = 2.4 eV on Ni), with Löwdin's projections of the states", "program": "our DFT code", "known_error": "In our tests on eleven compounds of Cr to Ni, VASP's U, which acts on other orbitals than our DFT code's, gave the d states 1 to 9 points more of the valence edge, in one made the lowest empty state another band's, and moved the d states' centre up by up to 0.4 eV and the anion's p down by up to 0.6 in the five where those were compared, while another choice of orbitals often changes a share by 10 to 60% of itself."}, "notes": ["Our DFT code projects the states on free atoms' orbitals, made orthogonal by Löwdin's method, and our own script averages over energy, so counts and shares are approximate.", "A shell's centre is the mean energy of the middle 80% of its filled states, over all its element's atoms, and its marks are the means around their 10% and 90% points. Its count includes its share of the bonds, so a formally empty shell has one too.", "What a shell has below the lowest energy that is counted, as in the 2s bands of N, O and F, is left out, so its count can be short.", "Energies are from the Fermi level, and states are counted down to −12 eV, or −17 for Bi 6s. A shell may have gaps between its marks, so its centre is a mean and needn't be a level. Weight in a distant band can pull a mark far out, and the centre too.", "The U lowers the filled states of the shell that it acts on and raises the empty ones, so these figures depend on its size.", "Densities of states are of both spins, and are converged to about 5%, except beside narrow peaks and in dips. Those at the Fermi level are averaged over about 0.1 eV, so beside a steep edge they take in its tail.", "The rest of the states lies in shells that aren't named, such as most elements' outer s, or in no orbital, as between the atoms. Most metals' empty p shells aren't projected on, so their neighbours' counts and shares take in part of that weight.", "These states are calculated without spin–orbit coupling, which would split Bi 6p.", "The remaining notes are on the crystal's structure and ground state.", "r²SCAN+U can choose the wrong magnetic order, or give one to a crystal that really has none."], "caution": "The crystal's structure or ground state is in some doubt; see the notes after the results.", "structure": {"cell": {"a": 5.181, "c": 13.877}, "sites": [["Bi", "3a", 0, 0, 0], ["Mg", "3a", 0, 0, 0.4981], ["Ni", "3a", 0, 0, 0.2035], ["Ni", "3a", 0, 0, 0.7044], ["O", "9b", 0.0428, 0.6879, 0.7743], ["O", "9b", 0.0483, 0.3585, 0.2738]], "relaxed_in": "r²SCAN+U (U = 2.4 eV on Ni)", "starting_structure": "a calculated one from the Alexandria database"}, "values": {"filled_shells": {"Bi 6s": {"electrons_per_atom": 1.0, "centre_eV": -9.69, "lower_mark_eV": -9.9, "upper_mark_eV": -6.2}, "Bi 6p": {"electrons_per_atom": 1.1, "centre_eV": -5.01, "lower_mark_eV": -6.3, "upper_mark_eV": -2.5}, "Ni 3d": {"electrons_per_atom": 8.1, "centre_eV": -3.37, "lower_mark_eV": -5.8, "upper_mark_eV": -1.4}, "O 2p": {"electrons_per_atom": 5.1, "centre_eV": -3.25, "lower_mark_eV": -5.9, "upper_mark_eV": -1.2}}, "states_at_the_fermi_level_per_eV_per_atom": 0.2, "mean_states_per_eV_per_atom_in_ranges_from_the_fermi_level": {"−1.5 to 0 eV": 0.44, "−0.3 to 0 eV": 0.22, "0 to 0.3 eV": 0.19, "0 to 1.5 eV": 0.08}, "shares_at_the_fermi_level_percent": {"O 2p": 69, "Ni 3d": 28, "the rest": 3}, "states_at_the_fermi_level_per_eV_per_atom_of_its_element": {"Bi 6s": 0.002, "Bi 6p": 0.009, "Ni 3d": 0.27, "O 2p": 0.22}}, "ground_state": {"method": "r²SCAN+U", "program": "our DFT code", "energy_above_hull_meV_per_atom": 31, "magnetic_order": "ferromagnetic"}, "notes_on_the_results": {"notes": ["Within 1.5 eV of the Fermi level the density of states, per eV and atom and averaged over about 0.1 eV, is highest (1.14) at the lower end of that range. Unaveraged, it is under 0.002, as in a gap or a very light band, from about +0.57 to +0.87 eV.", "The remaining notes are on the crystal's structure and ground state.", "The gap depends on the magnetic order: on the k-points of the final runs in r²SCAN+U, an order with opposed spins at +6.6 meV per Ni has a gap of about 0.4 eV, where the given order has none.", "The Ni ions lie on a symmetry axis and, by a rough count from the net moment, may have their d level partly filled, and no run started from a Jahn–Teller distortion that alternates from ion to ion. So r²SCAN+U could have missed a gap that needs such a distortion, or an order of the orbitals or charges.", "The electrons with a U may settle in several states, and this is the lowest that a search found in this cell.", "The crystal comes out as a metal with its U, which suits insulators: a U favours moments, and an order of charges or orbitals that would open a gap can be missed."]}, "run_times": {"this_property": ["Our DFT code, r²SCAN+U single point with density of states (10 atoms, 8×8×8 k-mesh, 15×15×15 k-mesh for the density of states, spin-polarised): 87 s on 16 vCPUs (AMD EPYC)."]}}